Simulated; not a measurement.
{"formula": "RbAu4TlP2", "space_group": "I-4", "property": "refractive index and optical absorption", "method": {"name": "r²SCAN+rVV10 by independent particles, moved to HSE06's gap, without excitons, local fields, phonons or spin–orbit coupling", "program": "dft", "known_error": "In our tests on 54 crystals with direct gaps over 1.2 eV, it missed the refractive index measured below the gap by 3% on average, while Abbe numbers were about a quarter too high, and absorption near the edge was often only half the measured."}, "notes": ["The onsets share the error of HSE06's gap. In our tests on 56 compounds of Tl, Pb or Bi, HSE06 without spin–orbit coupling missed the measured gap by 0.5 eV on average, and was usually too wide.", "Coordinates of k are in the reciprocal axes of the conventional cell.", "The remaining notes are on the crystal's structure and ground state.", "Without spin–orbit coupling, a narrow gap in r²SCAN+rVV10 of a compound of Sb, Te, Hg or Tl can be too wide as well as too narrow.", "With spin–orbit coupling a gap in r²SCAN+rVV10 is usually too narrow, so it needn't be nearer the real one than the gap without."], "caution": "Some of these results are doubtful; see the notes after them.", "structure": {"cell": {"a": 5.598, "c": 14.554}, "sites": [["Rb", "2a", 0, 0, 0], ["Au", "8g", 0.073, 0.2442, 0.6283], ["Tl", "2c", 0, 0.5, 0.25], ["P", "2b", 0, 0, 0.5], ["P", "2d", 0, 0.5, 0.75]], "relaxed_in": "r²SCAN+rVV10", "starting_structure": "a calculated one from the Open Quantum Materials Database"}, "values": {"refractive_index_at_long_wavelengths": 3.41, "electronic_permittivity": 11.6, "refractive_index_at_589_nm": 3.77, "refractive_index_at_589_nm_by_polarisation": {"across c": 4.13, "along c": 3.61}, "birefringence_at_long_wavelengths": 0.684, "birefringence_at_589_nm": 0.517, "abbe_number": null, "onset_of_direct_absorption_at_1_per_μm_eV": 1.61, "onset_above_band_gap_eV": 0.23, "onset_of_direct_absorption_at_10_per_μm_eV": 1.66, "direct_absorption_at_589_nm_per_μm": 41, "efficiency_of_an_ideal_solar_cell_0.5_μm_thick_by_direct_absorption_percent": 24.8}, "ground_state": {"method": "r²SCAN+rVV10", "program": "dft", "energy_above_hull_meV_per_atom": 107, "magnetic_order": "none"}, "notes_on_the_results": {"notes": ["Every transition is moved up by 0.41 eV, which makes the least direct gap 1.61 eV, as in HSE06. The band gap in HSE06 is 1.37 eV, and without phonons nothing is absorbed between the two.", "The transition across r²SCAN+rVV10's least direct gap, at the zone-boundary point k = (0.5, 0.5, 0.5), is allowed: its Kane energy 2|p|²/m is 2.25 eV, as a mean over polarisations (0.00 across c and 6.8 along c).", "The polarisations' onsets lie close together: their spread, from where one reaches 1 per μm to where all do, is 0.04 eV.", "Up to 9 eV, the mean ε₂, smoothed by 0.1 eV, has peaks of 16 at 2.4 eV and 9.6 at 3.9 eV.", "Light of 589 nm lies above the direct gap, so the index there is the real part of a complex one, which we haven't tested and which can change fast with the wavelength. The mean index doesn't rise from 656 nm to 486, where it is 4.71 and 3.29, so it has no Abbe number.", "Sunlight (AM1.5G) offers 33.9 mA/cm² above the band gap of 1.37 eV, of which a film 500 nm thick on a mirror, with no reflection at its front, absorbs 25.2 by direct transitions. With only the radiative loss of a perfect absorber with that gap, a film's efficiency would be 24.8%.", "Spin–orbit coupling, which is left out, narrows the least direct gap by 0.20 eV, and may move the onsets by as much. A solar cell's efficiency could be far from this one."]}, "run_times": {"this_property": ["HSE06 single point with band energies, 2 runs (8 atoms, 75 k-points): 22 s (bands at 1 k-point) and 55 s (bands at 6 k-points) on 16 vCPUs (Intel Xeon).", "r²SCAN+rVV10 single point with independent-particle optics (8 atoms, 75 k-points, 95 bands, k·p interpolation between the k-points): 47 s on 4 vCPUs (Intel Xeon).", "r²SCAN+rVV10 single point with independent-particle optics (8 atoms, 75 k-points, 1 k-point for the optics, 14 empty bands): 50 s on 4 vCPUs (Intel Xeon).", "Together these used 27 vCPU-minutes."]}}